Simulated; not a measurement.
{"formula": "BaSrPdAu", "space_group": "F-43m", "property": "orbital make-up of the electronic states", "method": {"name": "r²SCAN, with Löwdin's projections of the states", "program": "our DFT code", "known_error": "In our tests on 61 crystals, our DFT code and VASP agreed within 0.05 eV on a centre and 1 point on a share nine times in ten, but another choice of orbitals often changes a share by 10 to 60% of itself, and typically moves a centre by 0.1 eV, or by 0.3 for an early metal's d and 0.7 for a metal's p."}, "notes": ["Our DFT code projects the states on free atoms' orbitals, made orthogonal by Löwdin's method, and our own script averages over energy, so counts and shares are approximate.", "A shell's centre is the mean energy of the middle 80% of its filled states, over all its element's atoms, and its marks are the means around their 10% and 90% points. Its count includes its share of the bonds, so a formally empty shell has one too.", "Energies are from the Fermi level, and states are counted down to −12 eV, or −17 for Ba 5p. A shell may have gaps between its marks, so its centre is a mean and needn't be a level. Weight in a distant band can pull a mark far out, and the centre too.", "Densities of states are of both spins, and are converged to about 5%, except beside narrow peaks and in dips. Those at the Fermi level are averaged over about 0.1 eV, so beside a steep edge they take in its tail.", "The rest of the states lies in shells that aren't named, such as most elements' outer s, or in no orbital, as between the atoms. Most metals' empty p shells aren't projected on, so their neighbours' counts and shares take in part of that weight.", "The empty d shells of Ba and Sr are projected on for the shares, and not for the counts.", "The d shells of Ba and Sr are wide enough to take in part of the neighbours' states, so their weight at the Fermi level can be too high.", "These states are calculated without spin–orbit coupling, which would split Au 5d and Ba 5p."], "structure": {"cell": {"a": 7.701}, "sites": [["Ba", "4a", 0, 0, 0], ["Sr", "4b", 0.5, 0.5, 0.5], ["Pd", "4c", 0.25, 0.25, 0.25], ["Au", "4d", 0.75, 0.75, 0.75]], "relaxed_in": "r²SCAN", "starting_structure": "a calculated one from the Alexandria database"}, "values": {"filled_shells": {"Ba 5p": {"electrons_per_atom": 6.0, "centre_eV": -13.96, "lower_mark_eV": -14.0, "upper_mark_eV": -13.7}, "Pd 4d": {"electrons_per_atom": 9.7, "centre_eV": -2.53, "lower_mark_eV": -2.8, "upper_mark_eV": -2.2}, "Au 5d": {"electrons_per_atom": 9.8, "centre_eV": -4.71, "lower_mark_eV": -4.8, "upper_mark_eV": -4.6}}, "states_at_the_fermi_level_per_eV_per_atom": 0.55, "mean_states_per_eV_per_atom_in_ranges_from_the_fermi_level": {"−1.5 to 0 eV": 0.21, "−0.3 to 0 eV": 0.43, "0 to 0.3 eV": 0.66, "0 to 1.5 eV": 0.66}, "shares_at_the_fermi_level_percent": {"Ba 5d": 43, "Sr 4d": 23, "Pd 4d": 5, "Au 5d": 2, "the rest": 28}, "states_at_the_fermi_level_per_eV_per_atom_of_its_element": {"Ba 5d": 0.95, "Sr 4d": 0.5, "Pd 4d": 0.1, "Au 5d": 0.038}}, "ground_state": {"method": "r²SCAN", "program": "our DFT code", "energy_above_hull_meV_per_atom": 79, "magnetic_order": "none"}, "notes_on_the_results": {"notes": ["Within 1.5 eV of the Fermi level the density of states, per eV and atom and averaged over about 0.1 eV, is highest (0.78) at +0.80 eV. Within 1.5 eV of the Fermi level it is lowest (0.062) at −1.20 eV."]}, "run_times": {"this_property": ["Our DFT code, r²SCAN single point with density of states, 2 runs (4 atoms, 8×8×8 k-mesh, 15×15×15 k-mesh for the density of states): 26 s each on 4 vCPUs (Intel Xeon).", "Of these, the runs added for the analysis of the shells (methods run: r²SCAN) used 1.7 vCPU-minutes.", "Of these, the runs added for the analysis of the Fermi level (methods run: r²SCAN) used 1.7 vCPU-minutes.", "A calculation may also rest on runs that weren't added for it."]}}